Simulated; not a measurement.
{"fragment": "Ir(EtCp)", "formula": "IrC7H9", "abbreviations": {"EtCp": "ethylcyclopentadienyl, C7H9"}, "face": "Ir(100)", "about": "Part of a network of reactions for the thermal atomic layer deposition of Ir on itself. The slab was cut from the crystal at rev-vdW-DF2's lattice (a = 3.859 Å), and is 7.7 Å thick, with its lowest 60% of atoms held. In rev-vdW-DF2 its surface energy is 22% above that of the lowest face that was tried, (111). In rev-vdW-DF2's tests of this slab with Cl, CO and an adatom, a finer k-mesh than the energies' moved an energy of adsorption by up to 0.009 eV (0.5%), a wider cell (where the site was the same) by 0.02 eV (0.9%), and more held layers by 0.06 eV (3.3%), where the percentages are of those energies' mean size. This face is as it was cut. A real clean Ir(100) takes on a denser, nearly hexagonal top layer, which many adsorbates undo, and which wasn't calculated.", "method": "Plane-wave PAW DFT. rev-vdW-DF2 made the structures and vibrations, from starts that learned potentials proposed, and r²SCAN+rVV10, optB88-vdW and RPBE are single points on those structures. optB88-vdW is close kin to rev-vdW-DF2, so their agreement shows little, and RPBE has no dispersion, so it binds large fragments too weakly. A star marks what is adsorbed. Each fragment is alone in its cell on a clean face, where a film that grows is crowded and rough. Energies are electronic, with no zero-point energy unless they say so. The slab is Ir80, with its lowest 48 atoms held, in a cell of 1.19 nm² by 27.5 Å, with a dipole correction. Its k-mesh is 2×2 shifted for structures and 3×3 shifted for energies, which are extrapolated from a Gaussian smearing of 0.2 eV. Each energy had a search for lower electronic states. rev-vdW-DF2's also tested for a magnet, and the other methods have spin only where it found one. Free molecules and solids were relaxed in rev-vdW-DF2 too, in cells and meshes of their own, and each method has one cutoff for them and the slab. Atoms count as bonded within 1.22 times the sum of their covalent radii plus 0.1 Å, and hollows of different stacking aren't told apart. Wavenumbers are with the slab held still, so by the reduced mass the stretch of a bond to one of its atoms is too low, by up to about half where that atom is much the lighter.", "search": "The learned potential PET-MAD relaxed 112 starts, which were made by docking it at random sites. It then tried 96 changes to the lowest. Another learned potential relaxed 144 more starts. DFT relaxed 4 of the proposed structures.", "known_errors": ["Against 9 binding energies of H, O and small molecules on Ru, Rh and Ir, derived from measurements, the mean absolute error was 0.33 eV (29% of the mean size) in rev-vdW-DF2, 0.49 (43%) in r²SCAN+rVV10, 0.33 (29%) in optB88-vdW and 0.29 (25%) in RPBE. In rev-vdW-DF2, all of them were too strong. RPBE's error is mostly that of NH₃ and two alkanes, which it binds too weakly or not at all. In rev-vdW-DF2, 7 differences between them of over 0.2 eV (0.61 on average) were 25% off, and 100% had the right sign. So rev-vdW-DF2 missed our pass mark (0.2 eV and 25%, with differences under 50% off and 85% right in sign). Trends between faces are barely tested. No measured case had a halogen, a precursor or a large ligand, or was on Mo or a compound.", "In all 26 whole reactions that were checked against tabulated enthalpies (of metal halides, carbonyls and RuO₄), all four methods put the way from the gaseous precursor to the film too far uphill, by a mean 1.6 to 1.9 eV a molecule (47% to 57% of the mean size). Their spread doesn't show this error, and how it's shared among the steps is unknown.", "A random 75 early fragments were searched again, about three times as hard and from another seed. In rev-vdW-DF2 that found a state over 0.1 eV lower (3% of a mean formation energy) in 6 of them, by at most 0.8 eV. The larger ones among them had had about 50 to 65 starts on PET-MAD, where later ones have 112."], "first_starts_that_became_something_else_on_PET-MAD": {"Ir(cyclo[C(CH2CH3)CHCCHCH])* + H*": 1, "Ir(cyclo[C(CH2CH3)CCHCHCH])* + H*": 1}, "formation_energy_eV": {"reaction": "Ir(solid) + 7 CH4(g) → Ir(EtCp)* + 9.5 H2(g)", "rev-vdW-DF2": 4.77, "r²SCAN+rVV10": 5.3, "optB88-vdW": 4.72, "RPBE": 6.59, "range": "1.87 eV, 35% of their mean size (0.58 eV without RPBE)", "signs": "agree"}, "in_rev-vdW-DF2": {"bonded": "Ir to 4 Ir", "bonds_to_the_slab_Å": {"Ir1–Ir(s)": [2.6, 2.61, 2.62, 2.62]}, "own_bonds_Å": {"C2–C6": 1.52, "Ir1–C9": 2.29, "C6–C9": 1.5, "Ir1–C10": 2.23, "C9–C10": 1.44, "Ir1–C12": 2.19, "C10–C12": 1.44, "Ir1–C14": 2.2, "C12–C14": 1.44, "Ir1–C16": 2.24, "C9–C16": 1.44, "C14–C16": 1.44}, "bader_charge_e": 0.29, "bader_charges_e": {"Ir1": 0.22, "C2": 0.02, "C6": 0.07, "C9": -0.06, "C10": -0.09, "C12": -0.09, "C14": -0.08, "C16": -0.09}, "work_function_eV": {"clean": 5.81, "with_it": 4.54}, "d_band_centre_of_the_bonded_atoms_when_clean_eV": -2.02, "largest_move_of_a_slab_atom_Å": 0.05, "wavenumbers_cm-1": "31 54 61 87 96 101 127 156 218 251 321 332 365 419 557 566 608 756 807 814 824 860 881 886 969 1006 1024 1039 1047 1058 1186 1210 1244 1294 1333 1347 1358 1374 1407 1431 1441 1452 2886 2908 2931 2977 3018 3135 3145 3152 3159", "poses_and_their_eV_above_it_on_the_structures_mesh": [["Ir to 4 Ir", 0.0], ["Ir to 4 Ir", 0.05]], "structure_Å": "Ir1 0.00 0.00 1.80; C2 -3.22 -1.77 3.63; H3 -3.56 -1.08 4.42; H4 -3.85 -2.67 3.68; H5 -3.40 -1.30 2.65; C6 -1.75 -2.15 3.79; H7 -1.47 -2.91 3.04; H8 -1.59 -2.63 4.78; C9 -0.79 -1.00 3.70; C10 -1.11 0.40 3.69; H11 -2.11 0.83 3.70; C12 0.12 1.16 3.66; H13 0.20 2.24 3.65; C14 1.21 0.21 3.63; H15 2.26 0.45 3.58; C16 0.64 -1.11 3.64; H17 1.20 -2.04 3.59; Ir(s) 1.37 -1.38 0.05; Ir(s) 1.37 1.36 0.05; Ir(s) -1.37 -1.38 0.04; Ir(s) -1.38 1.36 0.05"}, "run_times": ["a search for a fragment's poses with the learned potential PET-MAD (97 atoms): 879 s on 16 vCPUs (AMD EPYC).", "relaxations with a learned potential, and not DFT (97 atoms): 22 s on one shared H100.", "rev-vdW-DF2 relaxation of a slab, 5 runs (80 to 97 atoms): 58 to 968 s each on 16 vCPUs (AMD EPYC, Intel Xeon).", "rev-vdW-DF2 single point on a slab, with a search for lower electronic states, 3 runs (80 to 97 atoms): 70 to 650 s each on 16 vCPUs (AMD EPYC, Intel Xeon).", "r²SCAN+rVV10 single point on a slab, with a search for lower electronic states, 2 runs (80 to 97 atoms): 261 to 448 s each on 16 vCPUs (AMD EPYC, Intel Xeon).", "optB88-vdW single point on a slab, with a search for lower electronic states, 2 runs (80 to 97 atoms): 65 to 102 s each on 16 vCPUs (AMD EPYC, Intel Xeon).", "RPBE single point on a slab, with a search for lower electronic states, 2 runs (80 to 97 atoms): 49 to 88 s each on 16 vCPUs (AMD EPYC).", "rev-vdW-DF2 force constants of an adsorbate by finite differences in the DFT code, 3 runs (97 atoms): 917 to 2,663 s each on 16 vCPUs (AMD EPYC, Intel Xeon)."]}